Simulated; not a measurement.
{"formula": "HgBeSe2", "space_group": "I-42d", "property": "point defect", "of": {"defect": "interstitial Se"}, "method": {"name": "HSE06 supercell at one k-point, with the atoms held where r²SCAN left them after a search in PBEsol, and corrected for its size", "program": "VASP 6.6.1, with our DFT code for the band gap and the permittivities, and pydefect 0.10.1 for the correction"}, "notes": ["Charges from +4 to −2 were calculated, in a supercell of 48 atoms whose images lie 10.6 Å apart. There, at one mean-value k-point, away from Γ, VASP relaxed 23 defect structures with PBEsol, and then, with r²SCAN, the best at each charge that the defect held. A relaxation stops, often at its first step in the second functional, once it is predicted to gain under 4 meV more in the first or 8 meV in the second, and that gain is counted. One that runs out of steps may have up to 50 meV left. The size correction (after Kumagai and Oba) uses a static permittivity of 14.3 to 17.9 by axis.", "Each charge's spin was chosen at a k-point that splits degenerate levels, and in PBEsol unless another came close there, so a higher one may be the true one. Only its likeliest places were calculated, so a lower one may have been missed. Only the nearest neighbours are listed, so longer bonds may be left out.", "The remaining notes are on the crystal's structure and ground state.", "The gap in r²SCAN is typically 20 to 30% too narrow, by our tests."], "caution": "Some of these results are doubtful; see the notes after them.", "structure": {"cell": {"a": 5.743, "c": 10.849}, "sites": [["Hg", "4a", 0, 0, 0], ["Be", "4b", 0, 0, 0.5], ["Se", "8d", 0.3128, 0.25, 0.125]], "relaxed_in": "r²SCAN", "starting_structure": "a calculated one from the Alexandria database"}, "values": {"host_band_gap_eV": 1.86, "stable_charges": [2, 1, 0], "transition_levels": [{"charges": "+2/+1", "above_valence_band_eV": 0.51, "below_conduction_band_eV": 1.35}, {"charges": "+1/0", "above_valence_band_eV": 0.63, "below_conduction_band_eV": 1.23}]}, "ground_state": {"method": "r²SCAN", "program": "our DFT code", "energy_above_hull_meV_per_atom": 30, "magnetic_order": "none"}, "notes_on_the_results": {"notes": ["VASP then ran HSE06 on four of the defect's structures and on the perfect cell, with the atoms held. Those are the states that were stable in r²SCAN or might become so, and the hybrid hasn't tested any other charge. The valence-band top is the perfect cell's highest level, moved by r²SCAN's step from its k-point to the true top, and the gap of 1.9 eV is HSE06's by our DFT code. These values leave out spin–orbit coupling, which narrows the ground state's gap by 0.08 eV.", "As the Fermi level rises through the gap, the defect's charge goes from +2 to +1, then 0. (+2/+1) lies 0.51 eV above the valence-band top and 1.35 eV below the conduction-band bottom. (+1/0) lies 0.63 eV above the valence-band top and 1.23 eV below the conduction-band bottom. No negative state was found to be stable in the gap (though the crossing (0/−2) lies only 0.32 eV inside the conduction band).", "Counting from the valence-band top, the study from r²SCAN's energies, in the same gap, has (+2/+1) at 0.41 eV; (+1/0) at 0.65 eV.", "At a charge of 0, it has 2 Se at 2.48 to 2.61 Å and 1 Hg at 2.51 Å, and one Hg atom has moved 1.0 Å away from it. At a charge of +1, with one unpaired electron and 81% of the atoms' spin on three Se, it has 2 Se at 2.44 to 2.57 Å and 2 Hg at 2.57 to 2.96 Å, and one Hg atom has moved 1.0 Å away from it. At a charge of +2, it has 2 Se at 2.38 to 2.41 Å and 1 Hg at 2.63 Å, and one Hg atom has moved 1.5 Å away from it.", "The charge +1 is stable by only 0.06 eV, which is within this method's error, so it may not be stable at all."], "on_the_method": {"known_error": "This sort of defect wasn't checked systematically, but donors' levels deeper than 0.1 eV were 0.3 eV from measured ones on average, and anion vacancies' 0.5 eV."}}, "run_times": {"this_property": ["Our DFT code, r²SCAN single point (8 atoms, 75 k-points): 6 s on 4 vCPUs (AMD EPYC).", "Our DFT code, HSE06 single point with band energies (8 atoms, 75 k-points, bands at 1 k-point): 32 s on 16 vCPUs (AMD EPYC).", "Our DFT code, r²SCAN single point with band energies (8 atoms, 5×5×5 k-mesh, bands at 4 k-points): 8 s on 4 vCPUs (AMD EPYC).", "Our DFT code, r²SCAN DFPT Γ-point phonons, permittivity and Born charges with their ground state (8 atoms, 147 k-points, further k-points of its own for the field's response): 46 s on 16 vCPUs (AMD EPYC).", "pydefect, finite-size charge corrections, 27 runs: 2 to 4 s each on 4 vCPUs, summing to 63 s.", "Its runs, timed or not, include those on the perfect crystal, and the semilocal search for the defect's structures."]}}